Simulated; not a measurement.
{"formula": "LaPt2Zn", "space_group": "Pmmn", "property": "Bader charges", "method": {"name": "r²SCAN, with Bader's analysis of the density", "program": "our DFT code", "known_error": "In our tests on over 100 crystals, our DFT code's and VASP's mean charges of an element differed by 0.01 e in the median, and by about 0.3 e at most, in perchlorates, where our DFT code's match a calculation with all the electrons."}, "notes": ["A Bader charge is not an oxidation state: in a salt it's usually smaller, and in an alloy it also counts how the atoms share the space.", "Our own script averages the atoms' charges, and gives any maximum of the density on a bond between two like atoms of a non-metal or metalloid to those atoms.", "Electrons between the atoms, as in an electride, count as an atom's unless the density has a maximum there.", "The values leave out spin–orbit coupling."], "caution": "The crystal's structure or ground state is in some doubt; see the notes after the results.", "structure": {"origin_choice": 2, "cell": {"a": 4.359, "b": 6.813, "c": 5.588}, "sites": [["La", "2a", 0.25, 0.25, 0.152], ["Pt", "4e", 0.25, 0.0448, 0.6556], ["Zn", "2b", 0.25, 0.75, 0.3506]], "relaxed_in": "r²SCAN", "starting_structure": "a calculated one from the Alexandria database"}, "values": {"mean_charges_e": {"La": 1.67, "Pt": -1.05, "Zn": 0.43}, "mean_basin_volumes_Å3": {"La": 21.3, "Pt": 24.0, "Zn": 13.8}}, "ground_state": {"method": "r²SCAN", "program": "our DFT code", "energy_above_hull_meV_per_atom": 50, "magnetic_order": "none"}, "notes_on_the_results": {"notes": ["The remaining notes are on the crystal's structure and ground state.", "Another structure of this formula, one from Alexandria in space group R-3m, lies 26 meV per atom below the crystal."]}, "run_times": {"this_property": ["Our DFT code, r²SCAN single point with Bader charges (8 atoms, 540 k-points): 48 s on 4 vCPUs (Intel Xeon)."]}}